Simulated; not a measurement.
{"formula": "Mg4Cu3", "space_group": "P6/mmm", "property": "Bader charges", "method": {"name": "r²SCAN, with Bader's analysis of the density", "program": "our DFT code", "known_error": "In our tests on over 100 crystals, our DFT code's and VASP's mean charges of an element differed by 0.01 e in the median, and by about 0.3 e at most, in perchlorates, where our DFT code's match a calculation with all the electrons."}, "notes": ["A Bader charge is not an oxidation state: in a salt it's usually smaller, and in an alloy it also counts how the atoms share the space.", "Our own script averages the atoms' charges, and gives any maximum of the density on a bond between two like atoms of a non-metal or metalloid to those atoms.", "Electrons between the atoms, as in an electride, count as an atom's unless the density has a maximum there."], "caution": "Some of these results are doubtful; see the notes after them.", "values": {"mean_charges_e": {"Mg": null, "Cu": -1.23}, "mean_basin_volumes_Å3": {"Mg": 7.6, "Cu": 22.8}, "electrons_outside_the_atoms_per_formula_unit": null}, "structure": {"cell": {"a": 5.002, "c": 5.297}, "sites": [["Mg", "2c", "1/3", "2/3", 0], ["Mg", "2e", 0, 0, 0.2551], ["Cu", "3g", 0.5, 0, 0.5]], "relaxed_in": "r²SCAN", "starting_structure": "a calculated one from the Alexandria database"}, "ground_state": {"method": "r²SCAN", "program": "our DFT code", "energy_above_hull_meV_per_atom": 70, "magnetic_order": "none"}, "notes_on_the_results": {"notes": ["The density has maxima away from the nuclei, whose 1.81 electrons per formula unit belong to no atom.", "Some are so faint that a small change of the density could remove them. Mg has +1.38 e with them and about +0.93 without, so its charge is not settled.", "The basins leave out 14% of the cell, where the density is under 0.001 electrons per bohr³ or belongs to no atom."]}, "run_times": {"this_property": ["Our DFT code, r²SCAN single point with Bader charges (7 atoms, 10×10×10 k-mesh): 26 s on 4 vCPUs (Intel Xeon)."]}}